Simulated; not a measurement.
{"formula": "C9H6O7Sr", "space_group": "P-1", "property": "orbital make-up of the electronic states", "method": {"name": "r²SCAN+rVV10, with Löwdin's projections of the states", "program": "our DFT code", "known_error": "In our tests on 61 crystals, our DFT code and VASP agreed within 0.05 eV on a centre and 1 point on a share nine times in ten, but another choice of orbitals often changes a share by 10 to 60% of itself, and typically moves a centre by 0.1 eV, or by 0.3 for an early metal's d and 0.7 for a metal's p."}, "notes": ["Our DFT code projects the states on free atoms' orbitals, made orthogonal by Löwdin's method, and our own script averages over energy, so counts and shares are approximate.", "A shell's centre is the mean energy of the middle 80% of its filled states, over all its element's atoms, and its marks are the means around their 10% and 90% points. Its count includes its share of the bonds, so a formally empty shell has one too.", "What a shell has below the lowest energy that is counted, as in the 2s bands of N, O and F, is left out, so its count can be short.", "Energies are from the valence-band top, and states are counted down to −12 eV. A shell may have gaps between its marks, so its centre is a mean and needn't be a level. Weight in a distant band can pull a mark far out, and the centre too.", "The shares of the highest filled and the lowest empty state are means over any states that are degenerate with them. Those within 0.3 eV can differ, since a flatter band nearby can outweigh that state.", "The rest of the states lies in shells that aren't named, such as most elements' outer s, or in no orbital, as between the atoms. Most metals' empty p shells aren't projected on, so their neighbours' counts and shares take in part of that weight.", "The empty d shell of Sr is projected on for the shares, and not for the counts.", "The d shell of Sr is wide enough to take in part of the neighbours' states, so its weight in the filled states can be too high.", "The remaining notes are on the crystal's structure and ground state.", "The gap in r²SCAN+rVV10 is typically 20 to 30% too narrow, by our tests."], "values": {"filled_shells": {"H 1s": {"electrons_per_atom": 0.5, "centre_eV": -6.12, "lower_mark_eV": -9.7, "upper_mark_eV": -2.9}, "C 2p": {"electrons_per_atom": 2.5, "centre_eV": -4.77, "lower_mark_eV": -9.6, "upper_mark_eV": -0.7}, "O 2p": {"electrons_per_atom": 4.8, "centre_eV": -3.17, "lower_mark_eV": -7.2, "upper_mark_eV": -0.7}}, "shares_within_0.3_eV_of_the_valence_band_top_percent": {"C 2p": 52, "O 2p": 46, "Sr 4d": 1, "the rest": 1}, "shares_within_0.3_eV_of_the_conduction_band_bottom_percent": {"C 2p": 75, "O 2p": 20, "Sr 4d": 1, "the rest": 4}, "shares_of_the_highest_filled_state_percent": {"C 2p": 53, "O 2p": 46, "the rest": 1}, "shares_of_the_lowest_empty_state_percent": {"C 2p": 77, "O 2p": 18, "Sr 4d": 1, "the rest": 4}}, "structure": {"cell": {"a": 6.704, "b": 6.841, "c": 10.723, "alpha": 88.6, "beta": 83.07, "gamma": 73.5}, "sites": [["Sr", "2i", 0.2372, 0.2536, 0.0523], ["H", "2i", 0.2221, 0.1862, 0.6275], ["H", "2i", 0.2734, 0.6892, 0.6064], ["H", "2i", 0.3296, 0.8629, 0.8279], ["H", "2i", 0.4197, 0.2257, 0.3197], ["H", "2i", 0.4111, 0.6215, 0.8139], ["H", "2i", 0.469, 0.3239, 0.5826], ["C", "2i", 0.0137, 0.7858, 0.149], ["C", "2i", 0.0115, 0.7506, 0.5012], ["C", "2i", 0.0572, 0.2172, 0.6175], ["C", "2i", 0.0862, 0.7732, 0.2764], ["C", "2i", 0.1355, 0.245, 0.3836], ["C", "2i", 0.2237, 0.7121, 0.5134], ["C", "2i", 0.2993, 0.7349, 0.2891], ["C", "2i", 0.3667, 0.7039, 0.4077], ["C", "2i", 0.454, 0.742, 0.1773], ["O", "2i", 0.0762, 0.2692, 0.2787], ["O", "2i", 0.0984, 0.6377, 0.0739], ["O", "2i", 0.1327, 0.0639, 0.8776], ["O", "2i", 0.3319, 0.2147, 0.4029], ["O", "2i", 0.3744, 0.397, 0.8378], ["O", "2i", 0.408, 0.8898, 0.1035], ["O", "2i", 0.4572, 0.7479, 0.8084]], "relaxed_in": "r²SCAN+rVV10", "starting_structure": "a measured one from the Crystallography Open Database"}, "ground_state": {"method": "r²SCAN+rVV10", "program": "our DFT code", "energy_above_hull_meV_per_atom": 132, "magnetic_order": "none"}, "run_times": {"this_property": ["Our DFT code, r²SCAN+rVV10 single point with density of states, 2 runs (46 atoms, 48 k-points, 486-point k-mesh for the density of states): 2.0 to 2.1 min each on 16 vCPUs (AMD EPYC).", "Of these, the runs added for the analysis of the shells (methods run: r²SCAN+rVV10) used 32 vCPU-minutes.", "Of these, the runs added for the analysis of the band edges (methods run: r²SCAN+rVV10) used 33 vCPU-minutes.", "A calculation may also rest on runs that weren't added for it."]}}